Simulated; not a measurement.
{"formula": "BaAl2Ti2O8", "space_group": "P-3", "property": "relaxed structure and formation energy", "method": {"name": "r²SCAN", "program": "dft", "known_error": "On oxides and halides in our tests, it missed measured formation enthalpies by 0.07 eV per atom and volumes by 1% on average. Its competing phases and elements may have used one too. Put on one zero, their energies agreed within 0.13 meV per atom in nine of ten, but about one magnetic run in fifty ended in another state."}, "notes": ["A learned potential took the relaxation's first steps, and DFT finished it. No distortion of lower symmetry was looked for, except any that an order of spins or orbitals brings, so the crystal may be unstable against one.", "The hull is built from a list of measured and predicted phases of these elements, in the same method. Most of those were relaxed by a learned potential and then loosely by DFT, which in a few left the potential's cell as it was.", "In our tests the cohesive energies of 22 transition metals missed by 0.4 eV per atom on average, and a compound carries its elements' errors in proportion.", "A label such as O1 counts that element's sites, in the structure's order.", "The formation energy is relative to bcc Ba, fcc Al, ω-Ti (lower in r²SCAN than its usual form) and O₂ molecules.", "Our list of phases has no other structure of this formula, so none was compared.", "In a wide-gap oxide of Ti, V, Nb, Ta, Mo or W, the gap in r²SCAN is typically 0 to 15% below the measured edge of absorption, by our tests."], "structure": {"cell": {"a": 5.543, "c": 7.996}, "sites": [["Ba", "1a", 0, 0, 0], ["Al", "2d", "1/3", "2/3", 0.2791], ["Ti", "2d", "1/3", "2/3", 0.716], ["O", "2d", "1/3", "2/3", 0.4961], ["O", "6g", 0.0062, 0.4122, 0.2012]], "relaxed_in": "r²SCAN", "before_relaxation": {"source": "a calculated one, made by putting other elements into a structure from the Materials Project or the Crystallography Open Database and relaxing it with the learned potential PET-OMat", "space_group": "P-3", "cell": {"a": 5.579, "c": 8.18}, "sites": [["Ba", "1a", 0, 0, 0], ["Al", "2d", "1/3", "2/3", 0.2828], ["Ti", "2d", "1/3", "2/3", 0.7134], ["O", "2d", "1/3", "2/3", 0.4969], ["O", "6g", 0.0066, 0.4099, 0.2048]]}}, "values": {"formation_energy_eV_per_atom": -3.304, "energy_above_hull_meV_per_atom": 60, "cohesive_energy_eV_per_atom": 6.48, "band_gap_eV": 5.29, "gap_is_direct": true, "least_direct_gap_eV": 5.29, "density_g_per_cm3": 3.24, "volume_Å3_per_atom": 16.36, "magnetic_order": "none", "dimensions_of_bonding": 3, "is_polar": false, "nearest_neighbours_Å": {"Al–O": 1.73, "Ti–O": 1.76, "Ba–O": 2.78}, "neighbours": {"Ba": "6 O at 2.78 Å [BaO₆ octahedron; 6 more O at 3.65 Å]", "Al": "4 O (1 at 1.73 and 3 at 1.76 Å) [AlO₄ tetrahedron]", "Ti": "4 O (1 at 1.76 and 3 at 1.83 Å) [TiO₄ tetrahedron]", "O1": "1 Al at 1.73 Å and 1 Ti at 1.76 Å (Al–O–Ti 180°)", "O2": "1 Al at 1.76 Å, 1 Ti at 1.83 Å (Al–O–Ti 126°) and 1 Ba at 2.78 Å"}, "shortest_distances_of_other_pairs_Å": {"Al–Ti": 3.2, "Ba–Al": 3.9, "Ba–Ti": 3.92}, "lowest_mixture_of_other_formulas": [{"formula": "Ba4Ti13O30", "space_group": "Cmce", "share_of_atoms": 0.49, "formation_energy_eV_per_atom": -3.389, "structure_is_from": "the Materials Project"}, {"formula": "Ba7Al64O103", "space_group": "P-62m", "share_of_atoms": 0.418, "formation_energy_eV_per_atom": -3.324, "structure_is_from": "the Materials Project"}, {"formula": "BaTiO3", "space_group": "R3m", "share_of_atoms": 0.092, "formation_energy_eV_per_atom": -3.408, "structure_is_from": "the Materials Project"}], "energy_above_that_mixture_meV_per_atom": 60}, "notes_on_the_results": {"notes": ["Through its 6 O, Ba shares corners with 6 Al and 6 Ti. Through its 4 O, Al shares corners with 3 Ba and 4 Ti. Through its 4 O, Ti shares corners with 3 Ba and 4 Al.", "No moments survive from a start with parallel spins.", "The band gap is direct, at L."]}, "run_times": {"relaxation_and_ground_state": ["r²SCAN single point (13 atoms, 48 k-points, spin-polarised): 5 s on 16 vCPUs (AMD EPYC).", "r²SCAN single point (13 atoms, 192 k-points): 9 s on 4 vCPUs (AMD EPYC).", "r²SCAN relaxation (13 atoms, 48 k-points, 6 steps): 8 s on 4 vCPUs (AMD EPYC).", "r²SCAN single point with band energies, 2 runs (13 atoms, 48 k-points): 8 s (bands at 52 k-points) and 8 s (bands at 19 k-points) on 4 vCPUs.", "Together these used 3.5 vCPU-minutes."]}}